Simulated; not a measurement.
{"formula": "NiZnSb", "space_group": "F-43m", "property": "phonon-limited electrical resistivity", "method": {"name": "Harmonic phonons and their coupling to the electrons by linear response in PBEsol, with spin–orbit coupling, and then the Boltzmann equation, whose result our own script scales to the converged plasma energy", "program": "dft", "known_error": "In our tests on 16 heavy metals it gave 0.6 to 1.3 times the measured resistivities, and typically 0.85 times."}, "notes": ["The mesh of phonons stands for a supercell 12 Å wide. The electrons' smearing of 0.4 eV, with which the phonons were calculated, can hide a weak charge-density wave. For the sums over the Fermi surface, the phonons and their coupling were interpolated onto a much denser mesh.", "The wire is a square one along an edge of the cubic cell, whose walls scatter every electron diffusely. Wires in other directions may differ: in our two tests on cubic metals, they gave up to 7% more in NiAl, and about twice as much in ReO₃.", "In our tests on 19 superconductors, which were without spin–orbit coupling, λ in PBEsol missed the value inferred from experiment by a factor of 1.4 on average.", "It's in PBEsol since we don't run r²SCAN's linear response with spin–orbit coupling."], "caution": "Some of these results are doubtful; see the notes after them.", "structure": {"cell": {"a": 5.882}, "sites": [["Ni", "4a", 0, 0, 0], ["Zn", "4c", 0.25, 0.25, 0.25], ["Sb", "4d", 0.75, 0.75, 0.75]], "relaxed_in": "r²SCAN", "starting_structure": "a calculated one from the Materials Project"}, "values": {"resistivity_300K_microohm_cm": 8.0, "resistivity_rise_300K_percent_per_K": 0.36, "resistivity_77K_microohm_cm": 1.3, "resistivity_of_8nm_wire_along_best_of_three_axes_300K_microohm_cm": 18, "current_weighted_mean_free_path_300K_nm": 13, "drude_lifetime_300K_fs": 14, "electronic_thermal_conductivity_by_wiedemann_franz_300K_W_per_m_K": 91, "plasma_energy_eV": 6.6, "root_mean_square_fermi_speed_1e6_m_per_s": 0.86, "states_of_both_spins_at_fermi_level_per_eV_per_atom": 0.37, "electron_phonon_coupling_lambda": 0.31, "transport_electron_phonon_coupling": 0.3, "phonon_energy_below_which_half_of_the_transport_coupling_lies_meV": 16, "phonon_energy_below_which_half_of_the_resistivity_at_77K_lies_meV": 14}, "ground_state": {"method": "r²SCAN", "program": "dft", "energy_above_hull_meV_per_atom": 0, "magnetic_order": "none"}, "notes_on_the_results": {"notes": ["The values aren't for the structure given, but for the one to which it relaxes again in PBEsol without spin–orbit coupling, where its volume is 1.4% smaller.", "In μΩ cm, the resistivity is 1207 times the transport coupling, λ_tr, over the square of the plasma energy in eV, times 0.96 for how fully 300 K excites the phonons, and times 0.99 for the rest: the current favours the states that scatter least, and the bands change within kT of the Fermi level. The rise with temperature and the value at 77 K are by Ziman's formula, which at 77 K lay 10 to 80% above the full Boltzmann equation in our tests.", "The mean free path isn't scaled to the converged plasma energy, and its convergence with the mesh for the Fermi surface wasn't checked. With an eighth of the points on the mesh for the Fermi surface, the resistivity comes out 5% lower, and the wire's differs by 2%. The full mesh's density of states is within 3% of the converged one. The phonons' own mesh wasn't refined. The phonons were calculated directly at none of the wavevectors that would double the primitive cell, so an instability there could be missed."]}, "run_times": {"this_property": ["PBEsol single point (3 atoms, 6×6×6 k-mesh): 3 s on 4 vCPUs (Intel Xeon 6975P-C).", "PBEsol relaxation, 2 runs (3 atoms): 3 s (9×9×9 k-mesh, 5 steps) and 7 s (16×16×16 k-mesh, 4 steps) on 4 vCPUs.", "PBEsol+SOC DFPT electron–phonon coupling with its ground state, Boltzmann resistivity and Eliashberg equations (3 atoms, 9×9×9 k-mesh, 3×3×3 q-mesh, 24×24×24 fine k- and q-mesh): 11 min on 60 vCPUs (Intel Xeon).", "Together these used 11 vCPU-hours."]}}